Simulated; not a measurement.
{"formula": "NbIr2Pt", "space_group": "P4/mmm", "property": "relaxed structure and formation energy", "method": {"name": "r²SCAN", "program": "our DFT code", "known_error": "On alloys and other crystals with few anions or none in our tests, it missed measured formation enthalpies by 0.05 eV per atom and volumes by 1.5% on average. Its competing phases and elements may have used any of our builds. Put on one zero, their energies agreed within 0.13 meV per atom in nine of ten, but about one magnetic run in fifty ended in another state."}, "notes": ["A learned potential took the relaxation's first steps, and DFT finished it. No distortion of lower symmetry was looked for, except any that an order of spins or orbitals brings, so the crystal may be unstable against one.", "The values with spin–orbit coupling rest on a further run, with no atom moved. All the others leave it out. In our tests on six compounds, our DFT code and VASP differed by 0.01 eV per atom on average in the coupling's effect on the formation energy.", "The hull is built from a list of measured and predicted phases of these elements, in the same method. Most of those were relaxed by a learned potential and then loosely by DFT, which in a few left the potential's cell as it was.", "In our tests the cohesive energies of 22 transition metals missed by 0.4 eV per atom on average, and a compound carries its elements' errors in proportion.", "The states at the Fermi level are averaged over about 0.1 eV.", "The formation energy is relative to bcc Nb, fcc Ir and fcc Pt.", "Our list of phases has no other structure of this formula, so none was compared."], "values": {"formation_energy_eV_per_atom": -0.63, "energy_above_hull_meV_per_atom": 69, "cohesive_energy_eV_per_atom": 7.22, "band_gap_eV": 0.0, "states_at_fermi_level_per_eV_per_atom": 0.58, "unenhanced_sommerfeld_coefficient_mJ_per_K2_per_mol_of_atoms": 1.36, "density_g_per_cm3": 18.53, "volume_Å3_per_atom": 15.07, "magnetic_order": "none", "formation_energy_with_spin_orbit_eV_per_atom": -0.62, "band_gap_with_spin_orbit_eV": 0.0, "states_at_fermi_level_with_spin_orbit_per_eV_per_atom": 0.6, "dimensions_of_bonding": 3, "is_polar": false, "nearest_neighbours_Å": {"Ir–Pt": 2.76, "Nb–Ir": 2.76}, "neighbours": {"Nb": "8 Ir at 2.76 Å and 4 Pt at 2.80 Å [cuboctahedron]", "Ir": "4 Nb at 2.76 Å, 4 Pt at 2.76 Å and 4 Ir at 2.80 Å [cuboctahedron]", "Pt": "8 Ir at 2.76 Å and 4 Nb at 2.80 Å [cuboctahedron]"}, "shortest_distances_of_other_pairs_Å": {"Nb–Nb": 3.85, "Pt–Pt": 3.85}, "lowest_mixture_of_other_formulas": [{"formula": "NbIr3", "space_group": "P6_3/mmc", "share_of_atoms": 0.667, "formation_energy_eV_per_atom": -0.687, "structure_is_by_analogy": true}, {"formula": "NbPt3", "space_group": "P2_1/m", "share_of_atoms": 0.333, "formation_energy_eV_per_atom": -0.724, "structure_is_from": "the Materials Project"}], "energy_above_that_mixture_meV_per_atom": 69}, "structure": {"cell": {"a": 3.957, "c": 3.85}, "sites": [["Nb", "1a", 0, 0, 0], ["Ir", "2e", 0, 0.5, 0.5], ["Pt", "1c", 0.5, 0.5, 0]], "relaxed_in": "r²SCAN", "before_relaxation": {"source": "a calculated one from the Alexandria database", "space_group": "P4/mmm", "cell": {"a": 3.982, "c": 3.886}, "sites": [["Nb", "1a", 0, 0, 0], ["Ir", "2e", 0, 0.5, 0.5], ["Pt", "1c", 0.5, 0.5, 0]]}}, "notes_on_the_results": {"notes": ["The NbIr₃ in the mixture lies 9 meV per atom below a measured form, which is in space group Pm-3m (COD 1538111).", "No lower state came from starting with parallel spins."]}, "run_times": {"relaxation_and_ground_state": ["The learned potential PET-MAD, first guess at the structure, which DFT may not use (4 atoms): 10 s on 4 vCPUs (Intel Xeon).", "Our DFT code, r²SCAN single point, 4 runs (4 atoms): from 3 s (588 k-points, light settings) to 8 s (588 k-points, spin-polarised, light settings) on 4 vCPUs, summing to 20 s.", "Our DFT code, r²SCAN relaxation (4 atoms, 588 k-points, 4 steps): 5 s on 4 vCPUs (AMD EPYC).", "Our DFT code, r²SCAN relaxation (4 atoms, 3,528 k-points, 4 steps): 6 s on 16 vCPUs (AMD EPYC).", "Our DFT code, r²SCAN single point with band energies (4 atoms, 686 k-points, bands at 326 k-points): 8 s on 4 vCPUs (AMD EPYC).", "Our DFT code, r²SCAN single point with density of states (4 atoms, 2,304 k-points): 20 s on 4 vCPUs (Intel Xeon).", "Our DFT code, r²SCAN+SOC single point with density of states (4 atoms, 2,304 k-points): 22 s on 16 vCPUs (Intel Xeon).", "Together these used 12 vCPU-minutes."]}}